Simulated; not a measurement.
{"formula": "Mg", "space_group": "P6_3/mmc", "property": "the optical frequencies, with the atoms that move in each", "method": {"name": "lattice dynamics at Γ, starting from the crystal as relaxed in HSE06", "program": "our DFT code", "run_in": "HSE06", "as_run": ["Our DFT code calculated the vibrations at Γ from displacements in HSE06, for the relaxed crystal. No second code here has checked a metal's vibrations in a hybrid."], "in_general": "The harmonic frequencies at the zone centre of the primitive cell are calculated in the ground state's own method and magnetic order, for a metal or an insulator. They leave out the longitudinal shift, anharmonicity and the rest of the zone, so they can't show that a crystal is stable. Against 15 or more crystals' measurements, r²SCAN's and HSE06's highest frequency was typically 2 or 3% off, more if soft. Our DFT code gives the force constants, or VASP the forces on displaced atoms, from which our own scripts take them. The scripts impose the crystal's symmetry and the acoustic sum rule, and find the modes."}, "notes": ["Our DFT code calculated the vibrations at Γ from displacements in HSE06, for the relaxed crystal. No second code here has checked a metal's vibrations in a hybrid."], "structure": {"cell": {"a": 3.213, "c": 5.113}, "sites": [["Mg", "2c", "1/3", "2/3", 0.25]], "relaxed_in": "HSE06", "starting_structure": "a measured one from the Crystallography Open Database"}, "values": {"lowest_optical_vibration_at_Γ_in_cm⁻¹": 133, "highest_vibration_at_Γ_without_the_longitudinal_shift_in_cm⁻¹": 260}, "notes_on_the_results": {"notes": ["Optical vibrations at Γ in cm⁻¹: 133 (×2), 260.", "The root mean square of all the frequencies at Γ, with the three acoustic ones as zero, is 131 cm⁻¹."]}, "run_times": {"this_calculation": ["Our DFT code, HSE06 finite-difference Γ-point phonons with their ground state (2 atoms, 5,200 k-points): 5.0 min on 32 vCPUs (Intel Xeon).", "Our DFT code, r²SCAN single point with band energies (2 atoms, 1,152 k-points, bands at 326 k-points): 3 s on 4 vCPUs (AMD EPYC).", "Together these used 2.7 vCPU-hours."]}}